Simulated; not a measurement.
{"formula": "PdF4", "space_group": "Fdd2", "property": "Raman spectrum", "method": {"name": "harmonic modes at Γ, from force constants, Born charges and Raman tensors by perturbation theory in r²SCAN, with Placzek's formula for a powder's areas at 532 nm and 300 K, off resonance", "program": "The DFT code, with our own scripts for the modes, their symmetries and their areas", "known_error": "In our tests on 40 insulators, half of 110 measured Raman lines were met within 1.4%, and nine in ten within 7%; the line of largest area was the one that is measured strongest in 8 of 10 crystals (whose spectra we took from memory), and no efficiency was set against a measured one."}, "notes": ["Strongest means of largest area. Widths aren't calculated, and a narrow line may stand taller.", "Only a few kinds of bond are examined in naming a mode's motion, so it may also stretch others.", "Stability away from Γ wasn't calculated.", "The remaining notes are on the crystal's structure and ground state.", "In our tests on compounds of Rh, Ir, Pd, Pt or Au with oxygen or a halogen, the gap in r²SCAN was typically 30 to 50% narrower than HSE06's, which may itself be too wide."], "caution": "Some of these results are doubtful; see the notes after them.", "values": {"lines_allowed_by_symmetry": 27, "strongest_line_cm-1": 536, "strongest_line_percent_of_area": 32, "strongest_line_efficiency_1e-9_per_cm_per_sr": 2500, "total_efficiency_1e-9_per_cm_per_sr": 7900, "lines": [{"frequency_cm-1": 64, "symmetry": "A1", "area_percent_of_strongest": 3, "kinetic_energy_and_motion": "F 100%"}, {"frequency_cm-1": 137, "symmetry": "B2", "area_percent_of_strongest": 1, "kinetic_energy_and_motion": "F 75%, Pd 25%"}, {"frequency_cm-1": 142, "symmetry": "B1", "area_percent_of_strongest": 3, "kinetic_energy_and_motion": "F 82%, Pd 18%"}, {"frequency_cm-1": 147, "symmetry": "B2", "area_percent_of_strongest": 2, "kinetic_energy_and_motion": "F 94%"}, {"frequency_cm-1": 149, "symmetry": "B1", "area_percent_of_strongest": "<1", "kinetic_energy_and_motion": "F 82%, Pd 18%"}, {"frequency_cm-1": 169, "symmetry": "A2", "area_percent_of_strongest": 4, "kinetic_energy_and_motion": "Pd 68%, F 32%"}, {"frequency_cm-1": 193, "symmetry": "A1", "area_percent_of_strongest": 13, "kinetic_energy_and_motion": "F 95%"}, {"frequency_cm-1": 200, "symmetry": "A2", "area_percent_of_strongest": "<1", "kinetic_energy_and_motion": "F 100%"}, {"frequency_cm-1": 212, "symmetry": "A1", "area_percent_of_strongest": 4, "kinetic_energy_and_motion": "F 99%"}, {"frequency_cm-1": 241, "symmetry": "B2", "area_percent_of_strongest": "<1", "kinetic_energy_and_motion": "F 81%, Pd 19%"}, {"frequency_cm-1": 248, "symmetry": "A2", "area_percent_of_strongest": "<1", "kinetic_energy_and_motion": "F 100%"}, {"frequency_cm-1": 259, "symmetry": "B1", "area_percent_of_strongest": "<1", "kinetic_energy_and_motion": "F 84%, Pd 16%"}, {"frequency_cm-1": 282, "symmetry": "A2", "area_percent_of_strongest": 10, "kinetic_energy_and_motion": "F 89%"}, {"frequency_cm-1": 284, "symmetry": "B2", "area_percent_of_strongest": "<1", "kinetic_energy_and_motion": "F 60%, Pd 40%"}, {"frequency_cm-1": 297, "symmetry": "B1", "area_percent_of_strongest": "<1", "kinetic_energy_and_motion": "F 60%, Pd 40%"}, {"frequency_cm-1": 369, "symmetry": "B1", "area_percent_of_strongest": 2, "kinetic_energy_and_motion": "F 90%"}, {"frequency_cm-1": 379, "symmetry": "B2", "area_percent_of_strongest": 4, "kinetic_energy_and_motion": "F 90%; stretches Pd–F"}, {"frequency_cm-1": 399, "symmetry": "A2", "area_percent_of_strongest": "<1", "kinetic_energy_and_motion": "F 98%"}, {"frequency_cm-1": 441, "symmetry": "A1", "area_percent_of_strongest": 34, "kinetic_energy_and_motion": "F 85%"}, {"frequency_cm-1": 536, "symmetry": "A1", "area_percent_of_strongest": 100, "kinetic_energy_and_motion": "F 98%; stretches Pd–F"}, {"frequency_cm-1": 539, "symmetry": "B1", "area_percent_of_strongest": 7, "kinetic_energy_and_motion": "F 79%, Pd 21%; stretches Pd–F"}, {"frequency_cm-1": 542, "symmetry": "B2", "area_percent_of_strongest": 4, "kinetic_energy_and_motion": "F 77%, Pd 23%; stretches Pd–F"}, {"frequency_cm-1": 543, "symmetry": "A2", "area_percent_of_strongest": 78, "kinetic_energy_and_motion": "F 99%; stretches Pd–F"}, {"frequency_cm-1": 650, "symmetry": "A2", "area_percent_of_strongest": "<1", "kinetic_energy_and_motion": "F 83%, Pd 17%; stretches Pd–F"}, {"frequency_cm-1": 662, "symmetry": "B1", "area_percent_of_strongest": 10, "kinetic_energy_and_motion": "F 82%, Pd 18%; stretches Pd–F"}, {"frequency_cm-1": 662, "symmetry": "B2", "area_percent_of_strongest": 11, "kinetic_energy_and_motion": "F 81%, Pd 19%; stretches Pd–F"}, {"frequency_cm-1": 669, "symmetry": "A1", "area_percent_of_strongest": 17, "kinetic_energy_and_motion": "F 81%, Pd 19%; stretches Pd–F"}], "optical_modes_by_where_symmetry_allows_them": {"Raman": "7A2", "Raman and infrared": "6A1 + 7B1 + 7B2"}, "mean_electronic_permittivity": 4.04}, "structure": {"cell": {"a": 9.16, "b": 9.426, "c": 5.794}, "sites": [["Pd", "8a", 0, 0, 0], ["F", "16b", 0.1132, 0.0895, 0.7807], ["F", "16b", 0.1144, 0.0915, 0.2589]], "relaxed_in": "r²SCAN", "starting_structure": "a measured one from the Crystallography Open Database"}, "ground_state": {"method": "r²SCAN", "program": "dft", "energy_above_hull_meV_per_atom": 0, "magnetic_order": "none"}, "notes_on_the_results": {"notes": ["The line at 543 cm⁻¹ is 78% as strong as the strongest, so the calculation's error could make them change places.", "In the vibration at 536 cm⁻¹, with the largest move of an atom taken as 0.1 Å, the first-order changes of length include −0.09 to +0.09 Å for Pd–F (1.84 to 2.02 Å long, and changing most at 1.94).", "With a least direct gap of only 1.32 eV in r²SCAN, the Raman strengths are rough, and in our test a gap of 1.2 eV gave ZnO the wrong strongest line. They grow fast as a gap narrows, so any error in the gap shows in them, and a laser of 2.33 eV that is near the real gap, or above it, gives other strengths, by resonance.", "Polar modes are given at their transverse frequencies, with only the Raman area that is scattered within about 15 cm⁻¹ of those. Their longitudinal and oblique waves scatter at other frequencies, up to 687 cm⁻¹, and are left out of the lines, the total and the shares."]}, "run_times": {"this_property": ["r²SCAN DFPT Γ-point phonons, permittivity and Born charges with their ground state (10 atoms, 6×6×6 k-mesh, further k-points of its own for the field's response): 29 s on 16 vCPUs (AMD EPYC).", "r²SCAN DFPT Raman tensors and χ⁽²⁾ with their ground state (10 atoms, 5×5×5 k-mesh, further k-points of its own for the field's response): 54 s on 16 vCPUs (AMD EPYC).", "Together these used 22 vCPU-minutes."]}}